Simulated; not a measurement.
{"title": "A matched pair for the selective deposition of TaN: Ta(NtBu)(NMe₂)₃, with aniline as the inhibitor, on Cu(111) and on SiOCH", "precursor": "Ta(NtBu)(NMe₂)₃ [(tert-butylimido)tris(dimethylamido)tantalum]", "inhibitor": "aniline", "co-reactant": "NH₃ [ammonia]", "series": ["Selective deposition: each precursor, after aniline, on two surfaces. The first is bare Cu(111), and the second is methylated amorphous SiO₂ (a model of SiOCH), with 2.8 Si–CH₃ and 1.4 OH per nm²"], "method": "Plane-wave PAW DFT, on periodic slabs. Learned potentials quenched any glass and proposed the poses and paths, and r²SCAN+rVV10 refined the lowest, so it gives the structures, bond lengths and charges. The other functionals' energies are single points on those structures, with hybrids only where the slab has a gap. A lower pose or path may exist, and only a few sorts of first reaction were searched. On a layer those were up to three sorts at what is left of the surface, and one attack on the inhibitor.", "known_errors": "Such calculations failed our test of whether they predict a measured selectivity. A kinetic rule, which we fixed beforehand, turned their energies into a call of growth on one surface, on the other, or with no selectivity. It was right for 22 of 50 published cases (44%), where always saying “no selectivity” is right for 25. Of the 25 selective cases it got 6 and had 3 backwards, and it called 9 of the other 25 selective. Where all the functionals agreed it was right for 19 of 38. On 24 further cases it got 11, as does that same guess. This tests the slabs, the energies and that rule together, and says nothing of any one energy's accuracy. The simpler comparisons of rates that are given here weren't tested themselves, and neither they nor the methods' agreement should be read as a forecast of whether or where a film grows. Each surface is one small, ideal patch, which is taken to stay as it is. A rate is that of the most reactive site that was found, however scarce, so a face with few such sites can seem as reactive as one with many. Steps, grain boundaries, dirt, later reactions, the precursor's decomposition in the gas and the growth of nuclei are left out, so a ratio of first steps' rates isn't a film's selectivity. This method's transition states missed our check against measurements: r²SCAN+rVV10 put 18 of 19, mostly of small molecules on silicon and metals, lower against the gas than experiments do, and was off by 0.38 eV on average (76% of their mean size, or 3.7 decades in a rate at 250 °C), and rev-vdW-DF2 by 0.30 eV (59%). A second check judged r²SCAN+rVV10's mean errors by pass marks that we fixed beforehand. Its measurements are mostly of small molecules, and its desorptions mostly of weakly bound ones, near 200 K. The 55 free-energy barriers to desorption from metals were 22% off, mostly too high, which passes, but is no better than guessing one value for all (rev-vdW-DF2 was 30% off, mostly too low, and misses). Without Au and Ag r²SCAN+rVV10's error is 32%, which would miss. The 31 on bare oxides and graphite were 18% off, which passes (rev-vdW-DF2 was 29% off, and misses). The 20 prefactors of desorption were 1.5 decades off, mostly too high, which only just passes, but is no better than guessing one value for all. The 16 free-energy barriers to a first reaction on metals were 26% off, mostly too low, which misses (rev-vdW-DF2 was 26% off, mostly too low, and misses). The 14 free-energy barriers to a layer's decomposition on metals were 51% off, mostly too high, which misses, and is no better than guessing one value for all (rev-vdW-DF2 was 50% off, and misses). The worst was four times too high, in a perfect layer that left its fragments no free site, and 3 more layers gave no value. The 10 chances that a precursor reacts at a collision were 4.2 decades off, too high in 8, which misses, and is no better than guessing one value for all (rev-vdW-DF2 was 4.0 decades off, too high in 8, and misses). About half of those references are our estimates from the dose that saturates a face, whereas the calculation is for its best site. The 12 chances that H₂ or CH₄ reacts at a collision with a metal were 1.6 decades off, too high in 12, which passes (rev-vdW-DF2 was 1.0 decades off, too high in 10, and passes). The 43 full layers' densities were 27% off, which misses. On metals the outcome was right for 42 of 43 molecules that react on heating, and 18 of 27 that leave whole, which misses. Another 5 of its slowest cases hadn't ended. No rate was checked for a precursor of Mo, Ru or Hf, on a native oxide, or for any precursor on a layer. The SiOCH slab may not be in its lowest form. ", "definitions": "Energies are electronic ones, in eV, with no zero-point term. A binding energy, a top and a reaction energy count from the surface and the molecule apart, and are negative where they lie lower. A reaction's top is its highest saddle, or what stands in for one, and its products may lie higher still. Its barrier is that top above the whole molecule's bound state, as it's given. No barrier was searched between that state and the gas or a path's start, so the desorption barrier is taken as the binding's size. A reaction's values are those of the site where its path was followed, and its product may lie lower at another. A table of the fastest reaction's rates takes each method's own fastest at each temperature. But on a layer each reaction's way in from the gas was followed too, and gives the top where it's the harder step. A layer's loss counts from the intact layer, with any co-reactant apart. It's that of one of the better-held molecules, so a weaker one may go sooner, and the last ones later. A method that has no value for it is given r²SCAN+rVV10's in the fates. Those and the uptakes are a freshly dosed layer's, before any co-reactant. A star marks what is bound to the surface, and ·H a molecule or ligand that has taken up a hydrogen.", "rates": {"about": "Rates are by transition-state theory, from each named method's energies on r²SCAN+rVV10's structures, with a value for each temperature. The spread is the range of the methods' logarithms. rev-vdW-DF2 and optB88-vdW are close kin, so their agreement shows little. Gases are ideal, with their translation, rigid rotation, symmetry number and spin. Calculated vibrations are r²SCAN+rVV10's harmonic ones, of the whole molecule and of the surface's light atoms that it engages. A small imaginary one counts as real, and any under 50 cm⁻¹ is raised to that. Estimated vibrations come from a rule of ours, which turns a gas's rigid motions into soft vibrations and is fitted to calculated ones, so their prefactors are only typical ones. On 919 calculated states, most of them outside that fit, it misses the free energy's thermal part by 12% on average (about 13-fold in a rate at 280 °C), and by far more with bulky ligands, so it's shifted to match a like calculated state where there is one. For a bulky precursor that is bonded or reacting on an insulator's layer, that shift instead comes from fits of ours to how tightly its structure is held, made on about 4,000 calculated states. With each face left out in turn, they miss those states' thermal part by 5% on average (about threefold in a rate at 250 °C). They're less sure in the most crowded states, and at a top that is no saddle. On a conductor's layer the same fits are used, and are less sure, since they were made on insulators. They're corrected there by half of their mean miss on the clean face, for that precursor or else for others. Every site is taken to cover 0.2 nm², to match the calculated one, to ignore its neighbours and to trap each molecule that strikes it while it's empty. Desorption follows from that by detailed balance. “At once” marks a constant over kT/h, about 10¹³ s⁻¹, where this theory fails and no spread is given. A reaction's rate is how fast an unreacted site is converted for good, if that were its only reaction. A product can fall back until its by-product leaves, or until a further step uses it up, which is assumed to take a second. Only the time that a site spends unreacted is counted, so a rate can exceed that step's. A reaction with no barrier, whose product lies below the bound molecule, is taken straight from the gas, with no wait as that molecule, so its rate is an upper limit. A layer's group that leaves as a molecule counts as lost only once it's in the gas. An H atom that splits off an arriving molecule on a metal is assumed not to return. The rate includes the wait for a molecule, so it can't exceed the collisions, and methods that all reach that limit may still differ on the barrier. Tunnelling, other conformers and a weakly bound molecule's free gliding are left out, so the spread isn't the whole error. These are single steps on an ideal face, and not rates of growth.", "celsius": [150, 250, 350], "pressures_Pa": {"precursor": 10, "inhibitor": 100, "co-reactant": 100}}, "surfaces": {"Cu(111)": {"is": "bare Cu(111)", "work_function_eV": {"r²SCAN+rVV10": 4.94}}, "SiOCH": {"is": "methylated amorphous SiO₂ (a model of SiOCH), with 2.8 Si–CH₃ and 1.4 OH per nm²", "note": "This is one patch of 1.5 nm² of one glass, whose sites differ from each other and from other patches'. It has strained small rings, and hollows about 5 Å deep. Its methyls are all on top, where a real low-k film also has them inside, and often pores.", "slab's_band_edges_from_the_vacuum_eV": {"r²SCAN+rVV10": {"highest_filled": -7.73, "lowest_empty": -1.43}, "HSE06-D3(BJ)": {"highest_filled": -8.57, "lowest_empty": -1.24}}}}, "precursor_on_the_clean_surfaces": {"Cu(111)": {"whole_molecule": {"held_by": "2 bonds between its N and the face's Cu and 4 bonds between its Ta and the face's Cu", "shortest_distances_Å": {"its N to the face's Cu": 2.03, "its Ta to the face's Cu": 2.85}, "its_most_stretched_bond": "Ta–N, by 12%", "bader_charge_of_the_bound_molecule_e": 0.03, "binding_energy_eV": {"r²SCAN+rVV10": -2.03, "optB88-vdW": -1.61}, "vibrations": "calculated", "desorption": {"log10_prefactor_per_second_at_250_C": 22.7, "log10_rate_constant_per_second": {"r²SCAN+rVV10": [-0.5, 4.0, 7.0], "rev-vdW-DF2": [6.9, 10.0, 12.0], "optB88-vdW": [4.4, 7.9, 10.3], "spread": [7.4, 6.0, 5.0]}}}, "fastest_reaction_by_r²SCAN+rVV10_at_250_C": {"equation": "Ta(NtBu)(NMe₂)₃ → C₁₀H₂₆N₄Ta* + H*, by C–H scission", "doubts": ["Some of these results are doubtful; see the notes after them."], "sort": "scission of one of its C–H bonds", "lengths_at_its_top_Å": {"C–H, parting": 1.56}, "bader_charge_of_the_gas's_atoms_at_its_end_e": -0.35, "reaction_energy_eV": {"r²SCAN+rVV10": -1.63, "rev-vdW-DF2": -0.84, "optB88-vdW": -0.92, "spread": "0.79 eV (48%)"}, "vibrations": "calculated", "log10_prefactor_per_second_at_250_C": 14.1, "notes_on_the_results": {"doubts": ["By r²SCAN+rVV10 at 250 °C its H could return within a second, so its rate holds only if that H is carried off.", "Its reaction energy is that of a lower form of the product, to which no way was calculated."]}}, "other_reactions": [{"equation": "Ta(NtBu)(NMe₂)₃ → Ta(NtBu)(NMe₂)₂* + NMe₂*", "doubts": ["Some of these results are doubtful; see the notes after them."], "r²SCAN+rVV10": {"reaction_energy_eV": -1.89}, "notes_on_the_results": {"doubts": ["At 250 °C its product mostly falls back.", "Its reaction energy is that of a lower form of the product, to which no way was calculated."]}}]}, "SiOCH": {"cell": "1.45 nm², 109 atoms before the gas, 1×1 k-points and 540 eV", "whole_molecule": {"held_by": "1 bond between its Ta and the face's O and 1 bond between its N and the face's Si", "shortest_distances_Å": {"its Ta to the face's O": 2.17, "its N to the face's Si": 1.96}, "its_most_stretched_bond": "Ta–N, by 15%", "bader_charge_of_the_bound_molecule_e": 0.03, "binding_energy_eV": {"r²SCAN+rVV10": -1.1, "rev-vdW-DF2": -0.9, "optB88-vdW": -1.28, "HSE06-D3(BJ)": -1.15, "ωB97M-V": -1.24, "spread": "0.38 eV (35%)"}, "vibrations": "calculated", "desorption": {"log10_prefactor_per_second_at_250_C": 22.0, "log10_rate_constant_per_second": {"r²SCAN+rVV10": [10.7, 12.9, "at once"], "rev-vdW-DF2": ["at once", "at once", "at once"], "optB88-vdW": [8.5, 11.1, 12.9], "HSE06-D3(BJ)": [10.1, 12.4, "at once"], "ωB97M-V": [9.0, 11.5, "at once"]}}}, "fastest_reaction_by_r²SCAN+rVV10_at_250_C": {"equation": "O–H* + Ta(NtBu)(NMe₂)₃ → O–Ta(NtBu)(NMe₂)₂* + HNMe₂", "doubts": ["Some of these results are doubtful; see the notes after them."], "sort": "exchange of its NMe₂ with the face's O–H", "reaction_energy_with_the_by_product_in_the_gas_eV": {"r²SCAN+rVV10": -1.44, "rev-vdW-DF2": -1.36, "optB88-vdW": -1.66, "HSE06-D3(BJ)": -1.66, "ωB97M-V": -1.55, "spread": "0.30 eV (21%)"}, "desorption_barrier_of_the_by_product_eV": {"r²SCAN+rVV10": 0.68, "rev-vdW-DF2": 0.57, "optB88-vdW": 0.71, "HSE06-D3(BJ)": 0.55, "ωB97M-V": 0.7, "spread": "0.16 eV (24%)"}, "vibrations": "calculated", "notes_on_the_results": {"doubts": ["No barrier was found on the path to its product, so its rate is an upper limit."]}}, "other_reactions": [{"equation": "O–H* + Ta(NtBu)(NMe₂)₃ → O–Ta(NHtBu)(NMe₂)₃*", "r²SCAN+rVV10": {"reaction_energy_eV": -2.04}, "notes_on_the_results": {"doubts": ["At 250 °C its product mostly falls back."]}}]}}, "inhibitor_on_the_clean_surfaces": {"Cu(111)": {"cell": "0.88 nm², 64 atoms before the gas, 4×4 k-points and 510 eV", "whole_molecule": {"held_by": "1 bond between its N and the face's Cu", "shortest_distances_Å": {"its N to the face's Cu": 2.21}, "bader_charge_of_the_bound_molecule_e": 0.06, "binding_energy_eV": {"rev-vdW-DF2": -0.86, "optB88-vdW": -0.96}, "vibrations": "calculated", "desorption": {"log10_prefactor_per_second_at_250_C": 17.2, "log10_rate_constant_per_second": {"r²SCAN+rVV10": [4.3, 6.8, 8.4], "rev-vdW-DF2": [8.1, 9.8, 11.0], "optB88-vdW": [6.9, 8.9, 10.2], "spread": [3.8, 3.0, 2.6]}}}, "fastest_reaction_by_r²SCAN+rVV10_at_250_C": {"equation": "aniline → NHPh* + H*, by N–H scission", "doubts": ["Some of these results are doubtful; see the notes after them."], "sort": "scission of its N–H bond", "lengths_at_its_top_Å": {"N–H, parting": 1.62}, "bader_charge_of_the_gas's_atoms_at_its_end_e": -0.78, "vibrations": "calculated", "log10_prefactor_per_second_at_250_C": 12.5, "notes_on_the_results": {"doubts": ["By r²SCAN+rVV10 at 250 °C its H could return within a second, so its rate holds only if that H is carried off.", "Its reaction energy is that of a lower form of the product, to which no way was calculated."]}}, "other_reactions": [{"equation": "aniline → C₆H₆N* + H*, by C–H scission"}]}, "SiOCH": {"cell": "1.45 nm², 109 atoms before the gas, 1×1 k-points and 540 eV", "whole_molecule": {"held_by": "1 hydrogen bond between its N and the face's H and 1 hydrogen bond between its H and the face's O", "shortest_distances_Å": {"its N to the face's H": 1.87, "its H to the face's O": 2.24}, "bader_charge_of_the_bound_molecule_e": 0.06, "binding_energy_eV": {"r²SCAN+rVV10": -0.93, "rev-vdW-DF2": -0.91, "optB88-vdW": -1.13, "HSE06-D3(BJ)": -1.05, "ωB97M-V": -0.98, "spread": "0.22 eV (24%)"}, "vibrations": "calculated", "desorption": {"log10_prefactor_per_second_at_250_C": 17.6, "log10_rate_constant_per_second": {"r²SCAN+rVV10": [7.8, 9.7, 10.9], "rev-vdW-DF2": [8.1, 9.9, 11.1], "optB88-vdW": [5.4, 7.8, 9.3], "HSE06-D3(BJ)": [6.3, 8.5, 9.9], "ωB97M-V": [7.2, 9.2, 10.5], "spread": [2.7, 2.1, 1.8]}}}, "fastest_reaction_by_r²SCAN+rVV10_at_250_C": {"equation": "aniline → NHPh* + H*, by N–H scission, opening one of the face's Si–O bonds", "doubts": ["Some of these results are doubtful; see the notes after them."], "sort": "scission of its N–H bond", "lengths_at_its_top_Å": {"N–H, parting": 1.48, "O–Si, parting": 1.95, "H–O, forming": 1.08, "N–Si, forming": 1.84}, "bader_charge_of_the_gas's_atoms_at_its_end_e": -0.11, "vibrations": "calculated", "log10_prefactor_per_second_at_250_C": 12.2, "notes_on_the_results": {"doubts": ["By r²SCAN+rVV10 at 250 °C its product mostly falls back, so its rate rests on the assumed further step, and would be higher if that is quicker."]}}, "other_reactions": [{"equation": "OH* + aniline → NHPh* + H₂O", "r²SCAN+rVV10": {"reaction_energy_with_the_by_product_in_the_gas_eV": 0.24}}]}}, "inhibitor_layers": {"Cu(111)": {"form": "a layer of C₆H₆N from aniline, held by N–Cu bonds (aniline → C₆H₆N* + ½ H₂)", "height_Å": 6.4, "bonds_to_the_face": {"N–Cu": {"for_each_molecule": 2.0, "mean_Å": 2.04}}, "share_of_the_face_hidden_from_above": 1.0, "widest_opening_from_above_Å": 0.1, "widest_opening_with_one_missing_Å": 1.8, "energy_of_adding_the_first_eV": {"r²SCAN+rVV10": -0.46, "rev-vdW-DF2": -0.1, "optB88-vdW": -0.18, "spread": "0.36 eV (78%)"}, "loss_by_NH₃": {"equation": "C₆H₆N* + NH₃ → aniline + NH₂*", "doubts": ["Some of these results are doubtful; see the notes after them."], "reaction_energy_with_the_by_product_in_the_gas_eV": {"r²SCAN+rVV10": 0.38, "rev-vdW-DF2": 0.26, "optB88-vdW": 0.44, "spread": "0.18 eV (47%)"}, "vibrations": "calculated", "log10_rate_per_molecule_per_second": {"r²SCAN+rVV10": [-4.9, -3.5, -2.5], "rev-vdW-DF2": [-5.3, -3.8, -2.7], "optB88-vdW": [-4.9, -3.4, -2.4], "spread": [0.4, 0.4, 0.3]}, "notes_on_the_results": {"doubts": ["The layer is crowded, in that its weakest molecule gains 0.6 eV less than a lone one in r²SCAN+rVV10. Any one molecule's loss can relieve that, so a fast loss may only thin the layer."]}}, "notes_on_the_results": {"doubts": ["At 200 °C, with the inhibitor at 100 Pa and what it gives off at 0.1 Pa, this layer's free energy is about 1.2 eV a cell above that of the clean face, by r²SCAN+rVV10 and a lone molecule's thermal terms. So it would fill only with more of the inhibitor, or less of that gas."]}}, "SiOCH": {"form": "a layer of C₆H₆N and H from aniline, held by N–Si bonds, in which each molecule has opened one of the face's own bonds (aniline → C₆H₆N* + H*)", "doubts": ["Some of these results are doubtful; see the notes after them."], "height_Å": 5.3, "bonds_to_the_face": {"N–Si": {"for_each_molecule": 1.0, "mean_Å": 1.73}}, "hydrogen_bonds": {"the face's O–H to its N": {"for_each_molecule": 0.2, "mean_Å": 1.81}}, "share_of_the_face_hidden_from_above": 0.88, "widest_opening_from_above_Å": 2.2, "widest_opening_with_one_missing_Å": 3.1, "face's_protons_left_in_the_cell": {"O–H": 8}, "energy_of_adding_the_first_eV": {"r²SCAN+rVV10": -0.95, "rev-vdW-DF2": -0.88, "optB88-vdW": -1.04, "HSE06-D3(BJ)": -1.04, "ωB97M-V": -0.98, "spread": "0.16 eV (17%)"}, "notes_on_the_results": {"doubts": ["By r²SCAN+rVV10 this form wouldn't be taken up in 100 s at 100 Pa and then stay for a second, between 100 and 300 °C, so the layer may not form.", "Its first molecule's energy is -0.95 eV in r²SCAN+rVV10, where the separate calculation of its reactions on the clean face gave -0.54, at another site or in another pose or cell.", "The layer with a hole lies 0.5 eV above the best packing of as many molecules, and one of its face's atoms is 3.3 Å from its place on the clean face. So the hole may be more reactive than a site that was never filled."]}}}, "precursor_on_a_full_layer": {"Cu(111)": {"note": "These take the layer as given, though r²SCAN+rVV10 doesn't show it to stay at 350 °C.", "not_searched": ["The products of scission of its Ta–NMe₂ bond didn't keep their bonds as DFT relaxed them."], "whole_molecule": {"held_by": "no bond or hydrogen bond, going by distances", "shortest_distances_Å": {"its H to an inhibitor's H": 2.14}, "height_of_its_Ta_above_the_undisturbed_layer's_highest_heavy_atom_Å": 4.1, "bader_charge_of_the_bound_molecule_e": 0.01, "binding_energy_eV": {"r²SCAN+rVV10": -0.69, "rev-vdW-DF2": -0.62, "optB88-vdW": -0.93, "spread": "0.31 eV (45%)"}, "vibrations": "estimated", "desorption": {"log10_rate_constant_per_second": {"r²SCAN+rVV10": [12.8, "at once", "at once"], "rev-vdW-DF2": ["at once", "at once", "at once"], "optB88-vdW": [10.0, 11.9, "at once"]}}}}, "SiOCH": "It wasn't calculated, since this layer isn't shown to stay at any of these temperatures, by any of the methods."}, "precursor_on_a_layer_with_one_molecule_missing": {"Cu(111)": {"note": "These take the layer as given, though r²SCAN+rVV10 doesn't show it to stay at 350 °C.", "whole_molecule": {"held_by": "no bond or hydrogen bond, going by distances", "shortest_distances_Å": {"its H to an inhibitor's H": 2.15}, "height_of_its_Ta_above_the_undisturbed_layer's_highest_heavy_atom_Å": 4.1, "bader_charge_of_the_bound_molecule_e": 0.0, "binding_energy_eV": {"r²SCAN+rVV10": -0.7, "rev-vdW-DF2": -0.61, "optB88-vdW": -0.92, "spread": "0.31 eV (44%)"}, "vibrations": "estimated", "desorption": {"log10_rate_constant_per_second": {"r²SCAN+rVV10": [12.7, "at once", "at once"], "rev-vdW-DF2": ["at once", "at once", "at once"], "optB88-vdW": [10.1, 12.0, "at once"]}}}, "other_reactions": [{"equation": "Ta(NtBu)(NMe₂)₃ → C₁₀H₂₆N₄Ta* + H*, by C–H scission", "doubts": ["Some of these results are doubtful; see the notes after them."], "r²SCAN+rVV10": {"reaction_energy_eV": 0.2}, "notes_on_the_results": {"doubts": ["Its product has a TaC₁₀H₂₆N₄ with no bond to the face or the layer. Whether that would stay wasn't calculated."]}}]}, "SiOCH": "It wasn't calculated, since this layer isn't shown to stay at any of these temperatures, by any of the methods."}, "comparison": {"about": "These are calculated steps on ideal slabs, and no forecast of whether or where a film grows, even where the methods agree. A rule that we built on such steps called 22 of 50 published cases of selective deposition rightly (44%), where always saying “no selectivity” gets 25. What follows comes from the same states as the rates above. The precursor's uptake is how often an empty site gains it for at least a second. Where the bound molecule stays that long, every collision is assumed to count, less any that a calculated saddle before that state turns back. Otherwise it's the collisions times the chance of its likeliest reaction that leaves its central atom there. It has a range where a product can fall back or carry that atom off, or where the whole molecule, if it ignored its neighbours, would fill most sites but leaves within a second, as the further step that uses that state up takes a second or no time. Where r²SCAN+rVV10 has a by-product leave within that second, its calculated exit is the further step, and gives no range. By our own criterion the inhibitor stays where a lone molecule takes the layer's form within 100 s at 100 Pa, and then can't return to the gas within a second. A form that loses an H to a metal, or an acidic one to a bare metallic nitride's N or a metal's adsorbed O (whose hop to the metal is assumed), stays instead unless it's over 0.2 eV uphill in free energy, with that H adsorbed or gone as H₂ at 0.1 Pa, and always where we lack the H's energy. The layer is then taken to be complete, unless heat removes one of its molecules, or takes one over the top of a scission on a metal (other than a β hydrogen's), within a second, which may only thin it, and the precursor then has no rate. Nor has it where a form that wouldn't last crosses such a top, or loses one of two fragments other than H, sooner than it returns to the gas. Otherwise, where no form stays the surface is taken to be clean, though a few molecules may still break there, and where only another form does, whose layer wasn't calculated, the precursor has no rate. A layer is full by our own cut-off on what a further molecule gains, and a missing molecule's site is as it was before the inhibitor came. Further bonds, cross-links and reactions of a molecule's leftover ligands are left out, and only a few sorts of loss were searched. A form that has given off a by-product is assumed not to return, though on a hydroxylated oxide it might, by taking a neighbouring OH's proton.", "the_inhibitor's_fate": {"Cu(111)": {"note": "These leave out its decomposition, which has no calculated rate.", "r²SCAN+rVV10": ["stays but may not fill its layer", "stays only if its by-product can't return", "doesn't stay"], "rev-vdW-DF2": ["doesn't stay", "doesn't stay", "doesn't stay"], "optB88-vdW": ["doesn't stay", "doesn't stay", "doesn't stay"]}, "SiOCH": {"r²SCAN+rVV10": ["doesn't stay by the paths that were found", "doesn't stay by the paths that were found", "doesn't stay"], "rev-vdW-DF2": ["doesn't stay by the paths that were found", "doesn't stay by the paths that were found", "doesn't stay"], "optB88-vdW": ["doesn't stay by the paths that were found", "doesn't stay by the paths that were found", "doesn't stay"], "HSE06-D3(BJ)": ["doesn't stay by the paths that were found", "doesn't stay by the paths that were found", "doesn't stay"], "ωB97M-V": ["doesn't stay by the paths that were found", "doesn't stay by the paths that were found", "doesn't stay"]}}, "log10_of_the_precursor's_uptake_on_Cu(111)_over_that_on_SiOCH": {"without the inhibitor": {"r²SCAN+rVV10": [0.0, 0.0, -0.3], "rev-vdW-DF2": ["-2.6 to -1.0", "-3.8 to -2.5", -4.5], "optB88-vdW": [-0.7, "-2.2 to -0.7", "-3.2 to -2.0"], "spread": [2.6, 3.8, 4.2]}}, "at_250_C": {"the inhibitor": "By r²SCAN+rVV10, on Cu(111) the inhibitor stays only if its by-product can't return, and on SiOCH it doesn't stay by the paths that were found. On Cu(111) the layer's form lasts only if the H that it loses is carried off. On Cu(111) the full layer's free energy is about 1.7 eV a cell above that of the clean face, with its by-product at 0.1 Pa, so it may not fill. On Cu(111) no rate is given for the layer's loss by heat. By rev-vdW-DF2 and optB88-vdW, on Cu(111) it doesn't stay.", "without the inhibitor": "By r²SCAN+rVV10, on Cu(111) the precursor is taken up by reacting (Ta(NtBu)(NMe₂)₃ → C₁₀H₂₆N₄Ta* + H*, by C–H scission), at about 10^4 s⁻¹. On Cu(111) that holds only if the H that it loses doesn't return. On SiOCH the precursor is taken up by reacting (O–H* + Ta(NtBu)(NMe₂)₃ → O–Ta(NtBu)(NMe₂)₂* + HNMe₂), at about 10^4 s⁻¹. On SiOCH DFT didn't search for a barrier on the way to that path's start, so the rate may be too high. Its calculated uptake is within tenfold on the two by r²SCAN+rVV10, but at least tenfold faster on SiOCH by rev-vdW-DF2, but left undecided between the two by optB88-vdW. It's over 1 s⁻¹ on both by all 3 methods."}}, "run_times": {"about": "Measured hours of all the calculations that this pair draws on, most of which other records share. A card is a GPU.", "programs": ["dft", "dft", "PET-MAD-S 1.6.0", "dft-python", "simple-dftd3 1.7"], "r²SCAN+rVV10": {"core_hours": 3170.86}, "rev-vdW-DF2": {"core_hours": 264.93}, "optB88-vdW": {"core_hours": 349.13}, "HSE06-D3(BJ)": {"core_hours": 10.02, "card_hours": 0.08}, "ωB97M-V": {"core_hours": 43.36, "card_hours": 0.16}, "searches, and other runs": {"core_hours": 977.03, "card_hours": 0.29}}}